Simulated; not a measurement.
{"formula": "KLaTi2O6", "space_group": "C2/c", "property": "orbital make-up of the electronic states", "method": {"name": "r²SCAN, with Löwdin's projections of the states", "program": "our DFT code", "known_error": "In our tests on 61 crystals, our DFT code and VASP agreed within 0.05 eV on a centre and 1 point on a share nine times in ten, but another choice of orbitals often changes a share by 10 to 60% of itself, and typically moves a centre by 0.1 eV, or by 0.3 for an early metal's d and 0.7 for a metal's p."}, "notes": ["Our DFT code projects the states on free atoms' orbitals, made orthogonal by Löwdin's method, and our own script averages over energy, so counts and shares are approximate.", "A shell's centre is the mean energy of the middle 80% of its filled states, over all its element's atoms, and its marks are the means around their 10% and 90% points. Its count includes its share of the bonds, so a formally empty shell has one too.", "What a shell has below the lowest energy that is counted, as in the 2s bands of N, O and F, is left out, so its count can be short.", "Energies are from the valence-band top, and states are counted down to −12 eV, or −17 for K 3p. A shell may have gaps between its marks, so its centre is a mean and needn't be a level. Weight in a distant band can pull a mark far out, and the centre too.", "The shares of the highest filled and the lowest empty state are means over any states that are degenerate with them. Those within 0.3 eV can differ, since a flatter band nearby can outweigh that state.", "The rest of the states lies in shells that aren't named, such as most elements' outer s, or in no orbital, as between the atoms. Most metals' empty p shells aren't projected on, so their neighbours' counts and shares take in part of that weight.", "The d shell of La is wide enough to take in part of the neighbours' states, so its weight in the filled states can be too high.", "The f shell of La is empty in the free atom, so its count is mixed in from other states, and its weight in the filled states depends much on the projection.", "The remaining notes are on the crystal's structure and ground state.", "In a wide-gap oxide of Ti, V, Nb, Ta, Mo or W, the gap in r²SCAN is typically 0 to 15% below the measured edge of absorption, by our tests."], "values": {"filled_shells": {"K 3p": {"electrons_per_atom": 6.0, "centre_eV": -11.02, "lower_mark_eV": -11.1, "upper_mark_eV": -11.0}, "La 5d": {"electrons_per_atom": 1.1, "centre_eV": -1.91, "lower_mark_eV": -2.5, "upper_mark_eV": -0.7}, "La 4f": {"electrons_per_atom": 0.2, "centre_eV": -0.96, "lower_mark_eV": -2.0, "upper_mark_eV": -0.3}, "Ti 3d": {"electrons_per_atom": 2.1, "centre_eV": -2.11, "lower_mark_eV": -2.8, "upper_mark_eV": -1.0}, "O 2p": {"electrons_per_atom": 4.9, "centre_eV": -1.41, "lower_mark_eV": -2.6, "upper_mark_eV": -0.3}}, "shares_within_0.3_eV_of_the_valence_band_top_percent": {"O 2p": 94, "Ti 3d": 1, "La 5d": 1, "La 4f": 1, "the rest": 3}, "shares_within_0.3_eV_of_the_conduction_band_bottom_percent": {"Ti 3d": 79, "O 2p": 10, "La 5d": 5, "La 4f": 2, "the rest": 4}, "shares_of_the_highest_filled_state_percent": {"O 2p": 97, "the rest": 2}, "shares_of_the_lowest_empty_state_percent": {"Ti 3d": 80, "La 5d": 9, "O 2p": 7, "La 4f": 1, "the rest": 3}}, "structure": {"cell": {"a": 10.789, "b": 10.371, "c": 6.171, "beta": 106.2}, "sites": [["K", "4e", 0, 0.1879, 0.25], ["La", "4e", 0, 0.6071, 0.25], ["Ti", "8f", 0.2079, 0.0822, 0.7653], ["O", "8f", 0.1172, 0.4206, 0.1428], ["O", "8f", 0.1463, 0.2384, 0.6946], ["O", "8f", 0.1525, 0.0164, 0.0041]], "relaxed_in": "r²SCAN", "starting_structure": "a calculated one from the Alexandria database"}, "ground_state": {"method": "r²SCAN", "program": "our DFT code", "energy_above_hull_meV_per_atom": 95, "magnetic_order": "none"}, "notes_on_the_results": {"notes": ["The highest energy at which K 3p holds most of the states is −10.98 eV, and the next band begins 8.05 eV above that.", "The remaining notes are on the crystal's structure and ground state.", "The crystal lies 95 meV per atom above another structure of this formula, one from our own calculations in space group P4/mmm."]}, "run_times": {"this_property": ["Our DFT code, r²SCAN single point with density of states (20 atoms, 80 k-points, 640-point k-mesh for the density of states): 64 s on 16 vCPUs (Intel Xeon)."]}}